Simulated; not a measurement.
{"formula": "Ba2CrF6", "space_group": "Cmce", "property": "relaxed structure and formation energy", "method": {"name": "r²SCAN+U (U = 1 eV on Cr)", "program": "dft", "known_error": "On oxides and halides with a U in our tests, it missed measured formation enthalpies by 0.03 eV per atom and volumes by 1% on average. Its competing phases and elements may have used one too. Put on one zero, their energies agreed within 0.13 meV per atom in nine of ten, but about one magnetic run in fifty ended in another state."}, "notes": ["A learned potential took the relaxation's first steps, and DFT finished it. No distortion of lower symmetry was looked for, except any that an order of spins or orbitals brings, so the crystal may be unstable against one.", "The hull is built from a list of measured and predicted phases of these elements, in the same method. Most of those were relaxed by a learned potential and then loosely by DFT, which in a few left the potential's cell as it was.", "The energies of the metals with a U, and of O₂, F₂ and Cl₂, each have a shift that is fitted to measured formation enthalpies.", "In our tests on fluorides of Cr and Co, the method favoured the metal's higher valence by about 0.2 eV per metal atom, which bears on the energy above the hull.", "A label such as F1 counts that element's sites, in the structure's order.", "The formation energy is relative to bcc Ba, Cr's fitted energy and F₂'s fitted energy.", "Our list of phases has no other structure of this formula, so none was compared.", "The relaxed crystal is itself among the listed phases, one from the Materials Project.", "In our tests on five chlorides and bromides, the gap in r²SCAN with a U was up to 1.5 eV too narrow. We have tested no fluoride, whose gap may be several eV too narrow.", "r²SCAN+U can choose the wrong magnetic order, or give one to a crystal that really has none."], "caution": "Some of these results are doubtful; see the notes after them.", "values": {"formation_energy_eV_per_atom": -3.706, "energy_above_hull_meV_per_atom": 34, "band_gap_eV": 2.54, "gap_is_direct": false, "least_direct_gap_eV": 2.55, "density_g_per_cm3": 5.17, "volume_Å3_per_atom": 15.71, "magnetic_order": "ferromagnetic", "kind_of_order_is_decided_in_this_method": false, "net_moment_μB_per_formula_unit": 4.0, "dimensions_of_bonding": 3, "is_polar": false, "nearest_neighbours_Å": {"Cr–F": 1.95, "Ba–F": 2.6}, "neighbours": {"Ba": "10 F at 2.60 to 3.04 Å [3 more F at 3.58 to 3.69 Å]", "Cr": "6 F (2 at 1.95, 2 at 1.99 and 2 at 2.41 Å) [CrF₆ octahedron, uneven bonds]", "F1": "1 Cr at 1.95 Å and 4 Ba (2 at 3.00 and 2 at 3.04 Å)", "F2": "4 Ba (2 at 2.60 and 2 at 2.62 Å)", "F3": "2 Cr at 1.99 and 2.41 Å (146° apart) and 2 Ba at 2.86 Å"}, "shortest_distances_of_other_pairs_Å": {"Ba–Cr": 3.84}, "lowest_mixture_of_other_formulas": [{"formula": "BaCrF5", "space_group": "P2_12_12_1", "share_of_atoms": 0.518, "formation_energy_eV_per_atom": -3.615, "structure_is_from": "the Materials Project"}, {"formula": "BaF2", "space_group": "Fm-3m", "share_of_atoms": 0.444, "formation_energy_eV_per_atom": -4.197, "structure_is_from": "the Materials Project"}, {"formula": "Cr", "share_of_atoms": 0.037}], "energy_above_that_mixture_meV_per_atom": 34}, "structure": {"cell": {"a": 15.962, "b": 5.915, "c": 5.991}, "sites": [["Ba", "8d", 0.3468, 0, 0], ["Cr", "4a", 0, 0, 0], ["F", "8d", 0.1224, 0, 0], ["F", "8e", 0.25, 0.2481, 0.25], ["F", "8f", 0, 0.199, 0.6483]], "relaxed_in": "r²SCAN+U (U = 1 eV on Cr)", "before_relaxation": {"source": "a calculated one from the Alexandria database", "space_group": "Cmce", "cell": {"a": 16.318, "b": 5.991, "c": 6.088}, "sites": [["Ba", "8d", 0.3458, 0, 0], ["Cr", "4a", 0, 0, 0], ["F", "8d", 0.1222, 0, 0], ["F", "8e", 0.25, 0.2482, 0.25], ["F", "8f", 0, 0.1958, 0.651]]}}, "notes_on_the_results": {"notes": ["Through its 10 F, Ba shares faces with 4 Ba, edges with 5 Ba and 4 Cr, and corners with 4 Ba. Through its 6 F, Cr shares edges with 8 Ba, and corners with 4 Cr (Cr–F–Cr 146°).", "The lowest calculated mixture of competing phases rests on the fitted energy of Cr, with which that metal's compounds are usually off by 0.1 eV for each of its atoms, and seldom by over 0.3. Alloys and other metal-rich compounds of Cr are left out in r²SCAN+U, and one of them might lower the mixture.", "The magnetic order is undecided, since the lowest states are too close to rank with confidence.", "Occupations of the d shells' natural orbitals, out of 1 for each spin, with U = 1 eV on Cr: Cr, majority 0.99 × 3, 0.94, 0.20 and minority 0.14, 0.07, 0.06, 0.05, 0.04.", "The electrons with a U may settle in several states, and this is the lowest that a search found in this cell.", "The band gap is indirect, from a point near k = (0, 0, 0.2) to a point near k = (1, 0, 0.29). Both edges of the gap belong to the majority spin. The least direct gap within one spin lies at a point near k = (1, 0, 0.25). Here k is in the reciprocal axes of the conventional cell."]}, "run_times": {"relaxation_and_ground_state": ["The learned potential PET-OMat, first guess at the structure, which DFT may not use (18 atoms): 8 s on 4 vCPUs (AMD EPYC).", "r²SCAN+U single point, 11 runs (spin-polarised): from 15 s (18 atoms, 24 k-points, light settings) to 30 s (18 atoms, 4×4×4 k-mesh, light settings) on 4 vCPUs (AMD EPYC), summing to 3.9 min.", "r²SCAN+U single point, 7 runs (spin-polarised): from 14 s (36 atoms, 18 k-points, light settings) to 44 s (72 atoms, 16 k-points, light settings) on 16 vCPUs (AMD EPYC), summing to 2.6 min.", "r²SCAN+U search for the lowest filling of the orbitals, 2 runs (18 atoms, 15 k-points, spin-polarised, light settings): 15 to 16 s each on 4 vCPUs (AMD EPYC).", "r²SCAN+U relaxation (18 atoms, 36 k-points, spin-polarised, 6 steps): 17 s on 16 vCPUs (AMD EPYC).", "r²SCAN+U single point with band energies, 3 runs (18 atoms, 160 k-points, spin-polarised): from 19 s (bands at 15 k-points) to 25 s (bands at 65 k-points) on 16 vCPUs (AMD EPYC), summing to 63 s.", "Together these used 81 vCPU-minutes."]}}